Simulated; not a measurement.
{"formula": "PtZn", "space_group": "P4/mmm", "property": "relaxed structure and formation energy", "method": {"name": "r²SCAN", "program": "our DFT code", "known_error": "On alloys and other crystals with few anions or none in our tests, it missed measured formation enthalpies by 0.05 eV per atom and volumes by 1.5% on average. Its competing phases and elements may have used any of our builds. Put on one zero, their energies agreed within 0.13 meV per atom in nine of ten, but about one magnetic run in fifty ended in another state."}, "notes": ["The values with spin–orbit coupling rest on a further run, with no atom moved. All the others leave it out. In our tests on six compounds, our DFT code and VASP differed by 0.01 eV per atom on average in the coupling's effect on the formation energy.", "The hull is built from a list of measured and predicted phases of these elements, in the same method. Most of those were relaxed by a learned potential and then loosely by DFT, which in a few left the potential's cell as it was.", "In our tests the cohesive energies of 22 transition metals missed by 0.4 eV per atom on average, and a compound carries its elements' errors in proportion.", "The states at the Fermi level are averaged over about 0.1 eV.", "The formation energy is relative to fcc Pt and hcp Zn.", "A real form can lie above another if it is made at high pressure or temperature. DFT can also misrank two forms, as r²SCAN puts rutile above anatase, and hcp Co above bcc."], "values": {"formation_energy_eV_per_atom": -0.592, "energy_above_hull_meV_per_atom": 40, "cohesive_energy_eV_per_atom": 4.17, "band_gap_eV": 0.0, "states_at_fermi_level_per_eV_per_atom": 0.29, "unenhanced_sommerfeld_coefficient_mJ_per_K2_per_mol_of_atoms": 0.68, "density_g_per_cm3": 15.28, "volume_Å3_per_atom": 14.15, "magnetic_order": "none", "formation_energy_with_spin_orbit_eV_per_atom": -0.556, "band_gap_with_spin_orbit_eV": 0.0, "states_at_fermi_level_with_spin_orbit_per_eV_per_atom": 0.3, "dimensions_of_bonding": 3, "is_polar": false, "nearest_neighbours_Å": {"Pt–Zn": 2.64}, "neighbours": {"Pt": "8 Zn at 2.64 Å and 2 Pt at 2.89 Å", "Zn": "8 Pt at 2.64 Å and 2 Zn at 2.89 Å"}, "lowest_mixture_of_other_formulas": [{"formula": "Pt5Zn6", "space_group": "Immm", "share_of_atoms": 0.733, "formation_energy_eV_per_atom": -0.573, "structure_is_from": "Alexandria"}, {"formula": "Pt5Zn3", "space_group": "Cmmm", "share_of_atoms": 0.267, "formation_energy_eV_per_atom": -0.498, "structure_is_from": "Alexandria"}], "energy_above_that_mixture_meV_per_atom": -39}, "measured": ["Measured at an unlisted temperature: a = 2.864 Å and c = 3.510 Å (Monatshefte für Chemie 81, 1164, 1950; COD 1522602). The relaxed volume is 1.7% smaller.", "Measured: volume 14.40 Å³/atom (diffraction)."], "structure": {"cell": {"a": 3.128, "c": 2.893}, "sites": [["Pt", "1a", 0, 0, 0], ["Zn", "1d", 0.5, 0.5, 0.5]], "relaxed_in": "r²SCAN", "before_relaxation": {"source": "a calculated one from the Open Quantum Materials Database", "space_group": "Pmma", "cell": {"a": 4.48, "b": 2.901, "c": 4.498}, "sites": [["Pt", "2e", 0.25, 0, 0.2319], ["Zn", "2f", 0.25, 0.5, 0.7313]]}}, "notes_on_the_results": {"notes": ["DFT reaches this structure both by itself and after a learned potential has taken the relaxation's first steps. No distortion of lower symmetry was looked for, except any that an order of spins or orbitals brings, so the crystal may be unstable against one.", "The crystal's relaxation began in space group Pmma with 4 atoms in the primitive cell, and ended within 0.03 Å of the higher symmetry of space group P4/mmm.", "The crystal lies 40 meV per atom above another structure of this formula, one from the Materials Project in space group P4/mmm too, with much the same sites. That structure has a formation energy of −0.632 eV per atom and 14.2 Å³ per atom, and is listed with 2 atoms in its primitive cell. On its own mesh of k-points, that structure's gap is zero in r²SCAN.", "No lower state came from starting with parallel spins."]}, "run_times": {"relaxation_and_ground_state": ["The learned potential PET-MAD, first guess at the structure, which DFT may not use (4 atoms): 13 s on 4 vCPUs (AMD EPYC).", "Our DFT code, r²SCAN single point, 9 runs: from 5 s (2 atoms, 288 k-points, spin-polarised) to 12 s (4 atoms, 540 k-points, spin-polarised, light settings) on 4 vCPUs (Intel Xeon), summing to 77 s.", "Our DFT code, r²SCAN relaxation, 5 runs: from 9 s (4 atoms, 240 k-points, 4 steps) to 20 s (2 atoms, 7,200 k-points, 4 steps) on 4 vCPUs (Intel Xeon), summing to 78 s.", "Our DFT code, r²SCAN relaxation (4 atoms, 3,630 k-points, 6 steps): 17 s on 16 vCPUs (Intel Xeon).", "Our DFT code, r²SCAN single point with band energies (2 atoms, 1,458 k-points, bands at 612 k-points): 8 s on 4 vCPUs (Intel Xeon).", "Our DFT code, r²SCAN single point with density of states (2 atoms, 5,324 k-points): 14 s on 4 vCPUs (Intel Xeon).", "Our DFT code, r²SCAN+SOC single point with density of states (2 atoms, 5,324 k-points): 18 s on 16 vCPUs (Intel Xeon).", "Together these used 22 vCPU-minutes."]}}